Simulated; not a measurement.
{"property": "how strain changes a hop's barrier", "host": "zinc-blende ZnTe", "formula": "ZnTe", "defect": "As on a site of Te paired with a vacancy of Te", "symbol": "As_Te–v_Te", "method": "Plane-wave PAW DFT, in a supercell of 256 sites with one k-point away from Γ, Gaussian smearing of 0.01 eV and no symmetry, at 0 K and without vibrations, dispersion or spin–orbit coupling. The starts are the lowest form and the highest saddle of the lowest path for long-range travel that a search with elastic bands had found in r²SCAN, without strain and with an older build. That path keeps the vacancy within 6.0 Å of the guest. r²SCAN relaxed the atoms to 0.005 eV/Å without strain, and to 0.01 at each strain of the series. The saddle, to twice those forces, came from a minimum-mode search that tested its curvature and order once but not its ends, and was mostly followed by relaxations across that mode and our own Newton steps along it. HSE06 and PBEsol each moved the atoms again, without strain. Each method has its own lattice and elastic constants, and its cutoff's middle is 450 eV in r²SCAN, 390 eV in HSE06 and 390 eV in PBEsol. Each relaxed cell was searched for lower electronic states. A strained one starts from the unstrained structure and magnetic order, so another form may come lower under strain. Dipoles come from the stress less the perfect supercell's, averaged over the defect's own symmetry. Charged formation energies have Kumagai and Oba's correction, with r²SCAN's static permittivity and its slope in the strain. Their dipoles take the band edge's own slope, in place of the program's estimated offset. A barrier is a plain difference of energies.", "known_error": "This kind missed its check against measurements. The main methods missed five measured migration volumes, all small, by 93% of their mean size on average. Only one was in a host with a gap, germanium, where r²SCAN has the right sign but over twice the size. No saddle's anisotropy was checked. A migration volume can depend on the supercell's size, mostly in oxides and Ge. In r²SCAN a larger supercell changed 13 of 77 migration volumes by over 10% and 0.5 Å³, with a median of 19% among those. Ten of them were among the 32 in oxides, and two among the five in Ge.", "definitions": "Strain and stress are positive in tension. The conventional cell's a lies along x and its b in the plane of x and y, and tensors are listed as xx, yy, zz, yz, xz and xy. The elastic dipole is minus the formation energy's slope in the strain, with the atoms' chemical potentials fixed. The relaxation volume is that energy's slope in the pressure, where 1 Å³ is 6.24 meV/GPa. It's the crystal's change of volume at a fixed number of sites. An atom's listed neighbours are only its nearest, and may leave out bonds that are over about a tenth longer. So these volumes and the series leave out the new site that a vacancy's atom may take elsewhere, which its formation volume and enthalpy would include. A charged defect's values depend on where its electrons go, and have the Fermi level tied to the valence band's top unless they name the conduction band. Where a strain splits either edge, dipoles and slopes take its mean. The barrier is the saddle's energy over the lowest form's, which needn't lie beside it, and leaves out the defect's formation. The migration dipole is the saddle's less the mean over the lowest form's orientations, and a positive migration volume means that pressure raises the barrier. Under biaxial strain the crystal is a film on the named plane with a free face, and under uniaxial stress a bar along the named direction with free sides, both by linear elasticity. Planes or directions that are alike in r²SCAN are listed apart where another method tells them apart. They may be alike only by chance. Otherwise that method's state has less symmetry, or a slight distortion was averaged away in r²SCAN, and then which of them is singled out is arbitrary. Slopes are for the printed orientation under each equivalent plane or direction. The series takes at each sign the one that lowers the energy most, as if the defect could turn, and does so for the form and the saddle separately, so it gives the easiest copy of this hop, which needn't be enough for long-range travel. The barrier's slopes hold only while a strain splits the lowest form's orientations by less than kT.", "notes": ["Another saddle on the path lay within 0.15 eV of this one, and could become the highest under strain.", "Another form lay within 0.15 eV of the lowest, and could fall below it under strain.", "This charge needn't be the stable one at a given Fermi level."], "host_crystal": {"space_group": "F-43m", "a_b_c_Å": {"r²SCAN": [6.114, 6.114, 6.114], "HSE06": [6.146, 6.146, 6.146], "PBEsol": [6.066, 6.066, 6.066]}, "volume_per_atom_Å3": {"r²SCAN": 28.57, "HSE06": 29.02, "PBEsol": 27.9}, "bulk_modulus_GPa": {"r²SCAN": 50, "HSE06": 48, "PBEsol": 50}, "elastic_constants_in_r²SCAN_GPa": {"C11": 72, "C12": 39, "C44": 34}, "band_gap_eV": {"r²SCAN": 1.8, "HSE06": 2.16, "PBEsol": 1.24}, "gap_under_pressure_meV_per_GPa": {"r²SCAN": 101.0, "HSE06": 109.3, "PBEsol": 94.1}}, "lowest_form": {"charge": -1, "net_spin_μB": 0, "structure_in_r²SCAN": {"point_group_within_0.04_Å": "1", "in_words": "One As has 4 Zn at 2.35 to 2.41 Å, and lies on a site of Te, which in the perfect crystal has 4 neighbours at a mean 2.65 Å. A site of Te, which in the perfect crystal has 4 neighbours at a mean 2.65 Å, is empty, with 1 Zn at 1.80 Å, 1 Zn at 2.07 Å and 2 Zn at 3.19 to 3.23 Å from its middle. The host's other largest moves are Zn by 1.19 Å, Zn by 0.66 Å, Zn by 0.62 Å and Zn by 0.54 Å.", "nearest_atoms_Å": ["As -1.55 -1.55 -0.02", "Zn 2.24 3.06 0.71", "Zn 0.48 2.97 -1.05", "Zn -0.40 -0.41 1.69", "Zn -0.12 -2.96 -1.33", "Zn -2.93 -2.93 1.40", "Zn -2.86 -0.06 -1.38", "Zn 3.38 -0.30 -1.83"]}, "Bader_charges_and_volumes_in_r²SCAN": "As -0.78 e and 31.7 Å³; the perfect host's Te -0.61 e and 40.1 Å³; the perfect host's Zn +0.61 e and 17.0 Å³", "elastic_dipole_eV": {"r²SCAN": [-9.4, -6.7, -9.8, -0.9, -3.3, -0.5], "HSE06": [-8.4, -5.7, -8.7, -0.9, -3.3, -0.6], "PBEsol": [-11.0, -8.1, -11.2, -0.4, -3.6, 0.0]}, "relaxation_volume_Å3": {"r²SCAN": -27.8, "HSE06": -25.6, "PBEsol": -32.1}, "relaxation_volume_with_the_Fermi_level_at_the_conduction_band_Å3": {"r²SCAN": -44.0, "HSE06": -43.1, "PBEsol": -47.2}}, "saddle": {"charge": -1, "net_spin_μB": 0, "structure_in_r²SCAN": {"point_group_within_0.04_Å": "1", "in_words": "One As has 4 Zn at 2.34 to 2.42 Å, and lies 0.16 Å from a site of Te, which in the perfect crystal has 4 neighbours at a mean 2.65 Å. One Zn lies between the sites, with 1 Zn at 2.43 Å and 3 Te at 2.66 to 2.69 Å. A site of Zn, which in the perfect crystal has 4 neighbours at a mean 2.65 Å, is empty, with 1 Te at 2.50 Å and 3 Te at 2.67 to 2.74 Å from its middle. A site of Te, which in the perfect crystal has 4 neighbours at a mean 2.65 Å, is empty, with 1 Zn at 2.64 Å and 3 Zn at 3.21 to 3.28 Å from its middle. The host's other largest moves are Zn by 0.77 Å, Zn by 0.66 Å, Zn by 0.65 Å and Te by 0.64 Å.", "nearest_atoms_Å": ["As -1.84 -2.43 1.34", "Zn 0.65 2.72 0.64", "Zn -0.62 -4.10 0.24", "Zn -3.19 -3.85 2.72", "Zn -0.28 -1.17 2.65", "Zn -3.08 -1.02 -0.19", "Zn 2.36 2.44 2.35", "Te -1.69 0.72 -1.62", "Zn 3.08 -1.12 -0.25", "Te -1.73 3.70 1.34", "Te 1.39 3.70 -1.73", "Te 1.26 0.11 0.93", "Zn 3.24 -4.28 -3.59", "Zn -0.62 -0.52 -3.53"]}, "Bader_charges_and_volumes_in_r²SCAN": "As -0.76 e and 30.9 Å³; Zn +0.37 e and 18.0 Å³", "elastic_dipole_eV": {"r²SCAN": [1.9, 1.3, -0.4, 1.4, -1.6, -0.1], "HSE06": [1.9, 1.6, -0.1, 1.4, -1.7, -0.4], "PBEsol": [1.3, 0.5, -0.3, 1.0, -1.9, -0.1]}, "relaxation_volume_Å3": {"r²SCAN": 3.0, "HSE06": 3.8, "PBEsol": 1.6}, "relaxation_volume_with_the_Fermi_level_at_the_conduction_band_Å3": {"r²SCAN": -13.2, "HSE06": -13.8, "PBEsol": -13.5}}, "hop": {"largest_moves_between_its_ends": "Te by (0.1, 2.9, 2.9) Å, Zn by (0.0, 0.9, 0.9) Å and Zn by (0.8, -0.1, 0.8) Å", "barrier_eV": {"r²SCAN": 2.45, "HSE06": 2.47, "PBEsol": 2.26}, "migration_dipole_eV": {"r²SCAN": [10.5, 9.9, 8.2, 1.4, -1.6, -0.1], "HSE06": [9.5, 9.2, 7.4, 1.4, -1.7, -0.4], "PBEsol": [11.4, 10.6, 9.7, 1.0, -1.9, -0.1]}, "migration_volume_Å3": {"r²SCAN": 30.8, "HSE06": 29.3, "PBEsol": 33.6}, "slopes_of_the_barrier": {"meV_per_%_of_biaxial_strain": {"(0 0 1)": {"r²SCAN": -115, "HSE06": -107, "PBEsol": -111}, "(0 1 0)": {"r²SCAN": -79, "HSE06": -70, "PBEsol": -93}, "(1 0 0)": {"r²SCAN": -68, "HSE06": -65, "PBEsol": -75}}, "meV_per_%_of_strain_under_uniaxial_stress": {"[1 1 0]": {"r²SCAN": -56, "HSE06": -49, "PBEsol": -53}, "[1 -1 0]": {"r²SCAN": -58, "HSE06": -56, "PBEsol": -56}, "[1 0 -1]": {"r²SCAN": -56, "HSE06": -52, "PBEsol": -65}, "[0 1 1]": {"r²SCAN": -48, "HSE06": -46, "PBEsol": -47}, "[0 1 -1]": {"r²SCAN": -19, "HSE06": -18, "PBEsol": -27}, "[1 0 1]": {"r²SCAN": -23, "HSE06": -17, "PBEsol": -27}}}, "classical_rates_with_an_assumed_prefactor_of_1e13_per_s": {"at_400_°C": {"log10_of_hops_per_s": {"r²SCAN": -5.3, "HSE06": -5.5, "PBEsol": -3.9}, "factor_at_1_GPa_of_pressure": {"r²SCAN": 0.037, "HSE06": 0.043, "PBEsol": 0.027}, "range_of_the_methods_in_decades": 1.5}}}, "agreement_of_the_methods": "Each of the defect's volumes and slopes has 3 methods. Of the 14 that aren't close to zero, they agree on every sign, and their range is a median 14% of the largest size.", "series_in_r²SCAN": {"hydrostatic_pressure": {"volume_change_%": [-1.5, 0.0, 1.5], "pressure_GPa": [0.77, 0.0, -0.72], "lowest_form": {"mean_distance_from_As_to_its_4_nearest_Zn_Å": [2.384, 2.394, 2.403], "mean_distance_from_an_empty_site_of_Te_to_its_neighbours_Å": [2.508, 2.574, 2.633]}, "saddle": {"mean_distance_from_As_to_its_4_nearest_Zn_Å": [2.378, 2.389, 2.399], "mean_distance_from_an_empty_site_of_Te_to_its_neighbours_less_any_that_has_left_its_site_Å": [3.058, 3.1, 3.108]}, "barrier_eV": [2.594, 2.447, 2.31]}, "biaxial_strain_on_(0 0 1)_unless_another_is_named": {"strain_%": [-2.0, -1.0, 0.0, 1.0, 2.0], "stress_GPa": [-1.47, -0.71, 0.0, 0.66, 1.27], "volume_change_per_unit_strain": 0.91, "lowest_form": {"plane": ["(0 1 0)", "(0 1 0)", null, "(0 0 1)", "(0 0 1)"], "mean_distance_from_As_to_its_4_nearest_Zn_Å": [2.382, 2.388, 2.394, 2.398, 2.403], "mean_distance_from_an_empty_site_of_Te_to_its_neighbours_Å": [2.52, 2.541, 2.574, 2.617, 2.662]}, "saddle": {"plane": ["(1 0 0)", "(1 0 0)", null, "(0 0 1)", "(0 0 1)"], "mean_distance_from_As_to_its_4_nearest_Zn_Å": [2.375, 2.382, 2.389, 2.395, 2.402], "mean_distance_from_an_empty_site_of_Te_to_its_neighbours_less_any_that_has_left_its_site_Å": [3.021, 3.072, 3.1, 3.098, 3.105]}, "barrier_eV": [2.661, 2.556, 2.447, 2.356, 2.266]}, "uniaxial_stress_along_[1 1 0]_unless_another_is_named": {"strain_%": [-1.0, 0.0, 1.0], "stress_GPa": [-0.69, 0.0, 0.66], "volume_change_per_unit_strain": 0.45, "lowest_form": {"direction": ["[1 0 1]", null, "[1 -1 0]"], "mean_distance_from_As_to_its_4_nearest_Zn_Å": [2.391, 2.394, 2.397], "mean_distance_from_an_empty_site_of_Te_to_its_neighbours_Å": [2.556, 2.574, 2.605]}, "saddle": {"direction": ["[0 1 -1]", null, "[1 -1 0]"], "mean_distance_from_As_to_its_4_nearest_Zn_Å": [2.385, 2.389, 2.393], "mean_distance_from_an_empty_site_of_Te_to_its_neighbours_less_any_that_has_left_its_site_Å": [3.084, 3.1, 3.101]}, "barrier_eV": [2.521, 2.447, 2.402]}}, "run_times": ["r²SCAN relaxation and search for lower states of the perfect supercell, in the DFT code (256 atoms): 494 s on 32 vCPUs (AMD EPYC).", "r²SCAN relaxation and search for lower states, in the DFT code (255 atoms): 659 s on 32 vCPUs (Intel Xeon 6975P-C).", "r²SCAN relaxations and searches for lower states under strain of the perfect supercell, in the DFT code, 7 runs (256 atoms): 1,006 to 2,238 s each on 32 vCPUs (AMD EPYC 9755, Intel Xeon 6975P-C).", "r²SCAN relaxations and searches for lower states under strain, in the DFT code (255 atoms): 5,056 s on 32 vCPUs (Intel Xeon 6975P-C).", "r²SCAN saddle search and search for lower states, in the DFT code (255 atoms): 5,616 s on 32 vCPUs (AMD EPYC 9755).", "r²SCAN saddle searches and searches for lower states under strain, in the DFT code (255 atoms): 19,943 s on 32 vCPUs (Intel Xeon 6975P-C).", "HSE06 relaxation and search for lower states of the perfect supercell, in the DFT code (256 atoms): 110 s on one H100.", "HSE06 relaxation and search for lower states, in the DFT code (255 atoms): 138 s on one H100.", "HSE06 saddle search and search for lower states, in the DFT code (255 atoms): 678 s on one H100.", "PBEsol relaxation and search for lower states of the perfect supercell, in the DFT code (256 atoms): 418 s on 32 vCPUs (AMD EPYC 9755).", "PBEsol relaxation and search for lower states, in the DFT code (255 atoms): 616 s on 32 vCPUs (AMD EPYC 9755).", "PBEsol saddle search and search for lower states, in the DFT code (255 atoms): 2,494 s on 32 vCPUs (Intel Xeon 6975P-C)."]}